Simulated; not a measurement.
{"formula": "Sr2AgAu4Ga3", "space_group": "P-4m2", "property": "relaxed structure and formation energy", "method": {"name": "r²SCAN", "program": "our DFT code", "known_error": "On alloys and other crystals with few anions or none in our tests, it missed measured formation enthalpies by 0.05 eV per atom and volumes by 1.5% on average. Its competing phases and elements may have used any of our builds. Put on one zero, their energies agreed within 0.13 meV per atom in nine of ten, but about one magnetic run in fifty ended in another state."}, "notes": ["A learned potential took the relaxation's first steps, and DFT finished it. No distortion of lower symmetry was looked for, except any that an order of spins or orbitals brings, so the crystal may be unstable against one.", "The values with spin–orbit coupling rest on a further run, with no atom moved. All the others leave it out. In our tests on six compounds, our DFT code and VASP differed by 0.01 eV per atom on average in the coupling's effect on the formation energy.", "The hull is built from a list of measured and predicted phases of these elements, in the same method. Most of those were relaxed by a learned potential and then loosely by DFT, which in a few left the potential's cell as it was.", "In our tests the cohesive energies of 22 transition metals missed by 0.4 eV per atom on average, and a compound carries its elements' errors in proportion.", "The states at the Fermi level are averaged over about 0.1 eV.", "A label such as Au1 counts that element's sites, in the structure's order.", "The formation energy is relative to fcc Sr (ferromagnetic in r²SCAN, unlike the real metal; the moments lower that metal by about 8 meV per Sr atom), fcc Ag, fcc Au and α-Ga.", "Our list of phases has no other structure of this formula, so none was compared."], "values": {"formation_energy_eV_per_atom": -0.576, "energy_above_hull_meV_per_atom": 23, "cohesive_energy_eV_per_atom": 3.44, "band_gap_eV": 0.0, "states_at_fermi_level_per_eV_per_atom": 0.4, "unenhanced_sommerfeld_coefficient_mJ_per_K2_per_mol_of_atoms": 0.95, "density_g_per_cm3": 9.74, "volume_Å3_per_atom": 21.83, "magnetic_order": "none", "formation_energy_with_spin_orbit_eV_per_atom": -0.587, "band_gap_with_spin_orbit_eV": 0.0, "states_at_fermi_level_with_spin_orbit_per_eV_per_atom": 0.41, "dimensions_of_bonding": 3, "is_polar": false, "nearest_neighbours_Å": {"Au–Ga": 2.54, "Ag–Au": 2.72, "Sr–Au": 3.39}, "neighbours": {"Sr": "8 Au (4 at 3.39 and 4 at 3.50 Å), 6 Ga (4 at 3.47 and 2 at 3.52 Å) and 2 Ag at 3.52 Å", "Ag": "4 Au at 2.72 Å, 4 Ga at 3.18 Å and 4 Sr at 3.52 Å [distorted cuboctahedron]", "Au1 and Au2": "4 Ga at 2.60 Å, 4 Au at 3.18 Å and 4 Sr at 3.50 Å [distorted cuboctahedron]", "Au3": "3 Ga (1 at 2.54 and 2 at 2.72 Å), 2 Ag at 2.72 Å and 4 Sr at 3.39 Å", "Ga1": "4 Au at 2.72 Å, 4 Ag at 3.18 Å and 4 Sr at 3.52 Å [distorted cuboctahedron]", "Ga2": "5 Au (1 at 2.54 and 4 at 2.60 Å) and 4 Sr at 3.47 Å"}, "lowest_mixture_of_other_formulas": [{"formula": "SrAu2Ga2", "space_group": "P4/nmm", "share_of_atoms": 0.75, "formation_energy_eV_per_atom": -0.64, "structure_is_from": "the Materials Project"}, {"formula": "SrAu2", "space_group": "Imma", "share_of_atoms": 0.15, "formation_energy_eV_per_atom": -0.793, "structure_is_from": "the Materials Project"}, {"formula": "Ag", "share_of_atoms": 0.1}], "energy_above_that_mixture_meV_per_atom": 23}, "structure": {"cell": {"a": 4.504, "c": 10.763}, "sites": [["Sr", "2g", 0, 0.5, 0.2513], ["Ag", "1a", 0, 0, 0], ["Au", "1c", 0.5, 0.5, 0.5], ["Au", "1d", 0, 0, 0.5], ["Au", "2g", 0, 0.5, 0.8576], ["Ga", "1b", 0.5, 0.5, 0], ["Ga", "2g", 0, 0.5, 0.6216]], "relaxed_in": "r²SCAN", "before_relaxation": {"source": "a calculated one from the Alexandria database", "space_group": "P-4m2", "cell": {"a": 4.58, "c": 10.807}, "sites": [["Sr", "2g", 0, 0.5, 0.251], ["Ag", "1a", 0, 0, 0], ["Au", "1c", 0.5, 0.5, 0.5], ["Au", "1d", 0, 0, 0.5], ["Au", "2g", 0, 0.5, 0.8558], ["Ga", "1b", 0.5, 0.5, 0], ["Ga", "2g", 0, 0.5, 0.6197]]}}, "notes_on_the_results": {"notes": ["No lower state came from starting with parallel spins."]}, "run_times": {"relaxation_and_ground_state": ["The learned potential PET-MAD, first guess at the structure, which DFT may not use (10 atoms): 12 s on 4 vCPUs (AMD EPYC).", "Our DFT code, r²SCAN single point, 5 runs (10 atoms): from 11 s (144 k-points, light settings) to 29 s (384 k-points) on 4 vCPUs (AMD EPYC), summing to 97 s.", "Our DFT code, r²SCAN relaxation (10 atoms, 192 k-points, 5 steps): 16 s on 16 vCPUs (AMD EPYC).", "Our DFT code, r²SCAN single point with band energies (10 atoms, 196 k-points, bands at 121 k-points): 17 s on 16 vCPUs (AMD EPYC).", "Our DFT code, r²SCAN single point with density of states (10 atoms, 147 k-points, 1,176-point k-mesh for the density of states): 15 s on 16 vCPUs (AMD EPYC).", "Our DFT code, r²SCAN+SOC single point with density of states (10 atoms, 147 k-points, 1,176-point k-mesh for the density of states): 44 s on 16 vCPUs (AMD EPYC).", "Together these used 32 vCPU-minutes."]}}